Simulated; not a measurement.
{"formula": "Sr2PtScO6", "space_group": "Fm-3m", "property": "electric field gradients and quadrupole couplings", "method": {"name": "r²SCAN", "program": "dft", "known_error": "In our tests on 74 crystals, none a known magnet or with a U, 83 quadrupole couplings lay typically 10% from the measured ones, but small ones can be far off, and in four salts with nearly degenerate d orbitals Fe's Mössbauer splittings were mostly 1.6 to 3 times too large."}, "notes": ["The gradients are for atoms at rest. Vzz is the tensor's principal value of largest size. A coupling is the size of eQVzz/h, for the isotope's tabulated quadrupole moment Q (Stone, IAEA, INDC(NDS)-0833, 2021).", "Spin–orbit coupling is left out, which can move the gradients at and beside Pt. In our tests it moved some heavy elements' by next to nothing, and Bi's in Bi₂Se₃ by over half.", "The gradients are those of the magnetic state, whose order, uneven filling of the orbitals or slight distortion can give a site a gradient or an asymmetry that the structure's symmetry forbids. Where it makes a site's atoms differ, the largest is given. An NQR line leaves out the hyperfine field of that order, which would split it.", "The remaining notes are on the crystal's structure and ground state.", "Without a U, r²SCAN can turn an insulating oxide or halide with moments into a metal.", "The magnetic orders were compared without spin–orbit coupling, which is strong on Pt, and can change which is lowest.", "r²SCAN can give a metal moments that are too large, or that the real one lacks, and can choose the wrong order."], "caution": "The crystal's structure or ground state is in some doubt; see the notes after the results.", "structure": {"cell": {"a": 8.002}, "sites": [["Sr", "8c", 0.25, 0.25, 0.25], ["Pt", "4a", 0, 0, 0], ["Sc", "4b", 0.5, 0.5, 0.5], ["O", "24e", 0.2445, 0, 0]], "relaxed_in": "r²SCAN", "starting_structure": "a calculated one from the Alexandria database"}, "values": {"sites": {"Sr": {"Vzz_1e21_V_per_m2": 0.0}, "Pt": {"Vzz_1e21_V_per_m2": 0.0}, "Sc": {"Vzz_1e21_V_per_m2": 0.0}, "O": {"Vzz_1e21_V_per_m2": 9.86, "asymmetry": 0.0, "Vzz_axis": "along ⟨100⟩ (along its bonds to Pt and Sc)", "isotope": "17O", "quadrupole_coupling_size_MHz": 6.11, "highest_NQR_line_MHz": 1.83}}}, "ground_state": {"method": "r²SCAN", "program": "dft", "energy_above_hull_meV_per_atom": 9, "magnetic_order": "ferromagnetic", "kind_of_order_is_decided_in_this_method": false}, "notes_on_the_results": {"notes": ["Among the atoms of O, Vzz lies along 3 different directions.", "By Löwdin's projections, O's p orbital along the axis of Vzz holds 1.49 electrons, and the two across it 1.73 each on average. These counts move charge from anions to cations, so they compare only between sites with like neighbours, and to about 0.03 electron. In our tests such counts followed large changes of a gradient, but not always those of about 10%.", "The remaining notes are on the crystal's structure and ground state.", "The crystal lies 9 meV per atom above another structure of this formula, one built by analogy with a form of Sr₂ScIrO₆, in space group C2/m.", "The magnetic order is undecided, since the lowest states are too close to rank with confidence.", "Spin–orbit coupling takes the ground state's largest spin moment from 0.33 to 0.06 μB."]}, "run_times": {"this_property": ["r²SCAN single point with electric field gradients (10 atoms, 15×15×15 k-mesh, spin-polarised): 16 s on 16 vCPUs (AMD EPYC).", "r²SCAN single point with electric field gradients (10 atoms, 11×11×11 k-mesh, spin-polarised): 34 s on 4 vCPUs (Intel Xeon).", "r²SCAN single point (10 atoms, 9×9×9 k-mesh, spin-polarised): 38 s on 4 vCPUs (Intel Xeon).", "Together these used 9.1 vCPU-minutes."]}}